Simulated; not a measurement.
{"formula": "Y3Cu4Si4", "space_group": "Immm", "property": "Bader charges", "method": {"name": "r²SCAN, with Bader's analysis of the density", "program": "our DFT code", "known_error": "In our tests on over 100 crystals, our DFT code's and VASP's mean charges of an element differed by 0.01 e in the median, and by about 0.3 e at most, in perchlorates, where our DFT code's match a calculation with all the electrons."}, "notes": ["Sites are numbered by element in the order of the structure's list, and are given only where an element's atoms differ by 0.05 e or more.", "A Bader charge is not an oxidation state: in a salt it's usually smaller, and in an alloy it also counts how the atoms share the space.", "Our own script averages the atoms' charges, and gives any maximum of the density on a bond between two like atoms of a non-metal or metalloid to those atoms.", "Electrons between the atoms, as in an electride, count as an atom's unless the density has a maximum there."], "structure": {"cell": {"a": 4.129, "b": 6.526, "c": 13.664}, "sites": [["Y", "2a", 0, 0, 0], ["Y", "4j", 0.5, 0, 0.3696], ["Cu", "8l", 0, 0.3107, 0.3315], ["Si", "4h", 0, 0.1842, 0.5], ["Si", "4i", 0, 0, 0.2162]], "relaxed_in": "r²SCAN", "starting_structure": "a calculated one from the Materials Project"}, "values": {"mean_charges_e": {"Y": 1.66, "Cu": -0.33, "Si": -0.91}, "charges_of_unlike_sites_e": {"Si1": -1.12, "Si2": -0.7}, "mean_basin_volumes_Å3": {"Y": 14.7, "Cu": 14.6, "Si": 20.4}}, "ground_state": {"method": "r²SCAN", "program": "our DFT code", "energy_above_hull_meV_per_atom": 13, "magnetic_order": "none"}, "run_times": {"this_property": ["Our DFT code, r²SCAN single point with Bader charges (11 atoms, 480 k-points): 35 s on 4 vCPUs (AMD EPYC)."]}}